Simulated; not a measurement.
{"formula": "CsBaRhF6", "space_group": "F-43m", "property": "Bader charges", "method": {"name": "r²SCAN, with Bader's analysis of the density", "program": "our DFT code", "known_error": "In our tests on over 100 crystals, our DFT code's and VASP's mean charges of an element differed by 0.01 e in the median, and by about 0.3 e at most, in perchlorates, where our DFT code's match a calculation with all the electrons."}, "notes": ["A Bader charge is not an oxidation state: in a salt it's usually smaller, and in an alloy it also counts how the atoms share the space.", "Our own script averages the atoms' charges, and gives any maximum of the density on a bond between two like atoms of a non-metal or metalloid to those atoms.", "The remaining notes are on the crystal's structure and ground state.", "In our tests on compounds of Rh, Ir, Pd, Pt or Au with oxygen or a halogen, the gap in r²SCAN was typically 30 to 50% narrower than HSE06's, which may itself be too wide."], "values": {"mean_charges_e": {"Cs": 0.92, "Ba": 1.78, "Rh": 1.59, "F": -0.71}, "mean_basin_volumes_Å3": {"Cs": 28.1, "Ba": 25.4, "Rh": 11.3, "F": 14.2}}, "structure": {"cell": {"a": 8.454}, "sites": [["Cs", "4a", 0, 0, 0], ["Ba", "4b", 0.5, 0.5, 0.5], ["Rh", "4c", 0.25, 0.25, 0.25], ["F", "24g", 0.0158, 0.25, 0.25]], "relaxed_in": "r²SCAN", "starting_structure": "a calculated one, made by putting other elements into a structure from the Materials Project or the Crystallography Open Database and relaxing it with the learned potential PET-OMat"}, "ground_state": {"method": "r²SCAN", "program": "our DFT code", "energy_above_hull_meV_per_atom": 29, "magnetic_order": "none"}, "run_times": {"this_property": ["Our DFT code, r²SCAN single point with Bader charges (9 atoms, 7×7×7 k-mesh): 8 s on 4 vCPUs (Intel Xeon)."]}}